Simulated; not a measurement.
{"series": "AlN with n In on cation sites, in a cell of 48 formula units, with the dopants filling whole columns along c, stress-free", "what_changes": "the number n", "about": "These values are gathered from the members' own records, and the series may have further members that aren't given here. A pair of members is compared in the methods that have both. The methods disagree on it if two put it in opposite orders, each by more than any stated margin, and it's otherwise too close to tell if one is within that margin. Signs are counted likewise. A percentage is null where the mean size is within the margin. Agreement between methods doesn't show that they're right.", "quantities": [{"quantity": "the rock salt phase's energy over the wurtzite phase's, in meV per formula unit", "methods_and_checks": ["DFT, from structures that the learned potential PET-MAD proposed. Each semilocal functional has its own relaxations, and any other method is a single point on those of r²SCAN+rVV10. Rock salt's cations are always quasi-random. The nearest checks against measurements follow, for r²SCAN+rVV10. The dopant's share past which rock salt is lower than wurtzite, against where it first appears in films: 33% off on 4 values (mark 25%). This missed our marks. It's 49% against 35 to 40% in AlScN, 37% against 58% in ZnMgO, and 19% against 30% in AlCrN."], "members": [{"member": "n = 0 (Al48N48)", "r²SCAN+rVV10": 300.9, "r²SCAN": 342.2, "PBEsol": 208.7, "LDA": 194.0, "HSE06": 290.4, "RPA@r²SCAN": 313.4}, {"member": "n = 4 (Al44In4N48)", "r²SCAN+rVV10": 406.5, "r²SCAN": 449.2, "PBEsol": 317.9, "LDA": 309.4, "HSE06": 404.7}, {"member": "n = 8 (Al40In8N48)", "r²SCAN+rVV10": 488.6, "r²SCAN": 532.7, "PBEsol": 405.1, "LDA": 401.5, "HSE06": 496.4}, {"member": "n = 12 (Al36In12N48)", "r²SCAN+rVV10": 518.2, "r²SCAN": 563.8, "PBEsol": 445.3, "LDA": 445.0, "HSE06": 537.3}], "agreement": {"margin": 2.0, "all methods": {"on_each_member's_sign": {"agree": 4, "disagree": 0}, "on_each_pair's_order": {"agree": 6, "disagree": 0}}, "r²SCAN against r²SCAN+rVV10": {"on_each_member's_sign": {"agree": 4, "disagree": 0}, "on_each_pair's_order": {"agree": 6, "disagree": 0}, "mean_difference": 43.4, "mean_absolute_difference_as_percent_of_the_mean_size": 10.1, "mean_absolute_difference_in_changes_between_members_as_percent_of_their_mean_size": 1.9}, "PBEsol against r²SCAN+rVV10": {"on_each_member's_sign": {"agree": 4, "disagree": 0}, "on_each_pair's_order": {"agree": 6, "disagree": 0}, "mean_difference": -84.3, "mean_absolute_difference_as_percent_of_the_mean_size": 19.7, "mean_absolute_difference_in_changes_between_members_as_percent_of_their_mean_size": 8.6}, "LDA against r²SCAN+rVV10": {"on_each_member's_sign": {"agree": 4, "disagree": 0}, "on_each_pair's_order": {"agree": 6, "disagree": 0}, "mean_difference": -91.1, "mean_absolute_difference_as_percent_of_the_mean_size": 21.3, "mean_absolute_difference_in_changes_between_members_as_percent_of_their_mean_size": 15.1}, "HSE06 against r²SCAN+rVV10": {"on_each_member's_sign": {"agree": 4, "disagree": 0}, "on_each_pair's_order": {"agree": 6, "disagree": 0}, "mean_difference": 3.65, "mean_absolute_difference_as_percent_of_the_mean_size": 2.3, "mean_absolute_difference_in_changes_between_members_as_percent_of_their_mean_size": 13.4}}}, {"quantity": "the wurtzite phase's gap, in eV", "methods_and_checks": ["DFT, from structures that the learned potential PET-MAD proposed. Each semilocal functional has its own relaxations, and any other method is a single point on those of r²SCAN+rVV10. The gap counts a defect's level. The nearest checks against measurements follow. The HSE06 gap, against AlScN, AlBN, AlYN and ZnMgO films: 12% off on 13 values (mark 10%); the changes are 39% off; 7 of 8 go the right way. This missed our marks."], "members": [{"member": "n = 0 (Al48N48)", "r²SCAN+rVV10": 4.89, "r²SCAN": 4.9, "PBEsol": 4.11, "LDA": 4.42, "HSE06": 5.63, "G₀W₀@r²SCAN": 6.42}, {"member": "n = 4 (Al44In4N48)", "r²SCAN+rVV10": 4.11, "r²SCAN": 4.11, "PBEsol": 3.45, "LDA": 3.69, "HSE06": 4.89}, {"member": "n = 8 (Al40In8N48)", "r²SCAN+rVV10": 3.49, "r²SCAN": 3.49, "PBEsol": 2.91, "LDA": 3.12, "HSE06": 4.28}, {"member": "n = 12 (Al36In12N48)", "r²SCAN+rVV10": 2.81, "r²SCAN": 2.82, "PBEsol": 2.29, "LDA": 2.47, "HSE06": 3.59}], "agreement": {"margin": 0.03, "all methods": {"on_each_member's_sign": {"agree": 4, "disagree": 0}, "on_each_pair's_order": {"agree": 6, "disagree": 0}}, "r²SCAN against r²SCAN+rVV10": {"on_each_member's_sign": {"agree": 4, "disagree": 0}, "on_each_pair's_order": {"agree": 6, "disagree": 0}, "mean_difference": 0.005, "mean_absolute_difference_as_percent_of_the_mean_size": 0.1, "mean_absolute_difference_in_changes_between_members_as_percent_of_their_mean_size": 0.6}, "PBEsol against r²SCAN+rVV10": {"on_each_member's_sign": {"agree": 4, "disagree": 0}, "on_each_pair's_order": {"agree": 6, "disagree": 0}, "mean_difference": -0.635, "mean_absolute_difference_as_percent_of_the_mean_size": 16.6, "mean_absolute_difference_in_changes_between_members_as_percent_of_their_mean_size": 12.5}, "LDA against r²SCAN+rVV10": {"on_each_member's_sign": {"agree": 4, "disagree": 0}, "on_each_pair's_order": {"agree": 6, "disagree": 0}, "mean_difference": -0.4, "mean_absolute_difference_as_percent_of_the_mean_size": 10.5, "mean_absolute_difference_in_changes_between_members_as_percent_of_their_mean_size": 6.4}, "HSE06 against r²SCAN+rVV10": {"on_each_member's_sign": {"agree": 4, "disagree": 0}, "on_each_pair's_order": {"agree": 6, "disagree": 0}, "mean_difference": 0.772, "mean_absolute_difference_as_percent_of_the_mean_size": 20.2, "mean_absolute_difference_in_changes_between_members_as_percent_of_their_mean_size": 2.2}}}, {"quantity": "the barrier to uniform reversal by the layered hexagonal structure, in meV per formula unit", "methods_and_checks": ["DFT, from structures that the learned potential PET-MAD proposed. Each semilocal functional has its own relaxations, and any other method is a single point on those of r²SCAN+rVV10. A barrier is its top over the starting state, so it leaves out the larger climb from any lower structure on the way. Barriers have no measured values. The nearest checks against measurements follow, for r²SCAN+rVV10. The steepest slope of a uniform reversal's energy against its polarisation, in stress-free cells, against alloy films' coercive fields: 4.0 times as large on 9 values (mark 50%). This missed our marks. In clamped AlScN it's 6 times. Films switch by nuclei and moving walls. That slope's relative changes, against those of coercive fields: the changes are 39% off; 12 of 14 go the right way. This met our marks."], "members": [{"member": "n = 0 (Al48N48)", "r²SCAN+rVV10": 226.2, "r²SCAN": 234.8, "PBEsol": 194.5, "LDA": 194.1, "HSE06": 223.6, "RPA@r²SCAN": 243.0}, {"member": "n = 4 (Al44In4N48)", "r²SCAN+rVV10": 289.5, "r²SCAN": 299.1, "PBEsol": 254.4, "LDA": 255.7, "HSE06": 288.1}, {"member": "n = 8 (Al40In8N48)", "r²SCAN+rVV10": 329.1, "r²SCAN": 338.5, "PBEsol": 294.6, "LDA": 299.1, "HSE06": 329.3}, {"member": "n = 12 (Al36In12N48)", "r²SCAN+rVV10": 359.2, "r²SCAN": 368.4, "PBEsol": 325.9, "LDA": 332.9, "HSE06": 360.9}], "agreement": {"margin": 2.0, "all methods": {"on_each_member's_sign": {"agree": 4, "disagree": 0}, "on_each_pair's_order": {"agree": 6, "disagree": 0}}, "r²SCAN against r²SCAN+rVV10": {"on_each_member's_sign": {"agree": 4, "disagree": 0}, "on_each_pair's_order": {"agree": 6, "disagree": 0}, "mean_difference": 9.2, "mean_absolute_difference_as_percent_of_the_mean_size": 3.1, "mean_absolute_difference_in_changes_between_members_as_percent_of_their_mean_size": 0.7}, "PBEsol against r²SCAN+rVV10": {"on_each_member's_sign": {"agree": 4, "disagree": 0}, "on_each_pair's_order": {"agree": 6, "disagree": 0}, "mean_difference": -33.6, "mean_absolute_difference_as_percent_of_the_mean_size": 11.2, "mean_absolute_difference_in_changes_between_members_as_percent_of_their_mean_size": 2.6}, "LDA against r²SCAN+rVV10": {"on_each_member's_sign": {"agree": 4, "disagree": 0}, "on_each_pair's_order": {"agree": 6, "disagree": 0}, "mean_difference": -30.6, "mean_absolute_difference_as_percent_of_the_mean_size": 10.1, "mean_absolute_difference_in_changes_between_members_as_percent_of_their_mean_size": 5.6}, "HSE06 against r²SCAN+rVV10": {"on_each_member's_sign": {"agree": 4, "disagree": 0}, "on_each_pair's_order": {"agree": 6, "disagree": 0}, "mean_difference": -0.525, "mean_absolute_difference_as_percent_of_the_mean_size": 0.5, "mean_absolute_difference_in_changes_between_members_as_percent_of_their_mean_size": 3.3}}}, {"quantity": "the barrier on the lowest free path found, in meV per formula unit", "methods_and_checks": ["DFT, from structures that the learned potential PET-MAD proposed. Each semilocal functional has its own relaxations, and any other method is a single point on those of r²SCAN+rVV10. A barrier is its top over the starting state, so it leaves out the larger climb from any lower structure on the way. On a free path the rows of atoms needn't reverse in step, so its barrier depends on the cell's size. The main method is r²SCAN+rVV10. The other methods have only the saddle that is highest in the main one. Barriers have no measured values. The nearest checks against measurements follow, for r²SCAN+rVV10. The steepest slope of a uniform reversal's energy against its polarisation, in stress-free cells, against alloy films' coercive fields: 4.0 times as large on 9 values (mark 50%). This missed our marks. In clamped AlScN it's 6 times. Films switch by nuclei and moving walls. That slope's relative changes, against those of coercive fields: the changes are 39% off; 12 of 14 go the right way. This met our marks."], "members": [{"member": "n = 0 (Al48N48)", "r²SCAN+rVV10": 95.0, "r²SCAN": 91.4, "PBEsol": 92.5, "LDA": 96.0, "HSE06": 92.0}, {"member": "n = 4 (Al44In4N48)", "r²SCAN+rVV10": 92.9, "r²SCAN": 88.9, "PBEsol": 90.6, "LDA": 94.4, "HSE06": 89.3}, {"member": "n = 8 (Al40In8N48)", "r²SCAN+rVV10": 99.0, "r²SCAN": 95.5, "PBEsol": 95.4, "LDA": 99.8, "HSE06": 95.9}, {"member": "n = 12 (Al36In12N48)", "r²SCAN+rVV10": 96.9, "r²SCAN": 92.2, "PBEsol": 93.6, "LDA": 98.1, "HSE06": 91.7}], "agreement": {"margin": 2.0, "all methods": {"on_each_member's_sign": {"agree": 4, "disagree": 0}, "on_each_pair's_order": {"agree": 3, "disagree": 0, "too_close_to_tell": 3}}, "r²SCAN against r²SCAN+rVV10": {"on_each_member's_sign": {"agree": 4, "disagree": 0}, "on_each_pair's_order": {"agree": 5, "disagree": 0, "too_close_to_tell": 1}, "mean_difference": -3.95, "mean_absolute_difference_as_percent_of_the_mean_size": 4.1, "mean_absolute_difference_in_changes_between_members_as_percent_of_their_mean_size": 19.8}, "PBEsol against r²SCAN+rVV10": {"on_each_member's_sign": {"agree": 4, "disagree": 0}, "on_each_pair's_order": {"agree": 3, "disagree": 0, "too_close_to_tell": 3}, "mean_difference": -2.93, "mean_absolute_difference_as_percent_of_the_mean_size": 3.0, "mean_absolute_difference_in_changes_between_members_as_percent_of_their_mean_size": 23.3}, "LDA against r²SCAN+rVV10": {"on_each_member's_sign": {"agree": 4, "disagree": 0}, "on_each_pair's_order": {"agree": 3, "disagree": 0, "too_close_to_tell": 3}, "mean_difference": 1.12, "mean_absolute_difference_as_percent_of_the_mean_size": 1.2, "mean_absolute_difference_in_changes_between_members_as_percent_of_their_mean_size": 11.4}, "HSE06 against r²SCAN+rVV10": {"on_each_member's_sign": {"agree": 4, "disagree": 0}, "on_each_pair's_order": {"agree": 5, "disagree": 0, "too_close_to_tell": 1}, "mean_difference": -3.73, "mean_absolute_difference_as_percent_of_the_mean_size": 3.9, "mean_absolute_difference_in_changes_between_members_as_percent_of_their_mean_size": 35.1}}}, {"quantity": "the polarisation that reverses by the layered hexagonal structure, in μC/cm²", "methods_and_checks": ["DFT, from structures that the learned potential PET-MAD proposed. Each semilocal functional has its own relaxations, and any other method is a single point on those of r²SCAN+rVV10. The nearest checks against measurements follow, for r²SCAN+rVV10. The polarisation, against the remanent one of AlScN, AlBN, AlYN, AlGdN, GaScN and ZnMgO films: 7% off on 15 values (mark 10%); the changes are 37% off; 6 of 6 go the right way. This met our marks."], "members": [{"member": "n = 0 (Al48N48)", "r²SCAN+rVV10": 135.0, "r²SCAN": 134.7, "PBEsol": 133.8, "LDA": 136.0}, {"member": "n = 4 (Al44In4N48)", "r²SCAN+rVV10": 132.6, "r²SCAN": 132.3, "PBEsol": 131.8, "LDA": 134.0}, {"member": "n = 8 (Al40In8N48)", "r²SCAN+rVV10": 129.3, "r²SCAN": 129.0, "PBEsol": 128.9, "LDA": 131.2}, {"member": "n = 12 (Al36In12N48)", "r²SCAN+rVV10": 127.2, "r²SCAN": 126.8, "PBEsol": 126.9, "LDA": 129.2}], "agreement": {"margin": 0.3, "all methods": {"on_each_member's_sign": {"agree": 4, "disagree": 0}, "on_each_pair's_order": {"agree": 6, "disagree": 0}}, "r²SCAN against r²SCAN+rVV10": {"on_each_member's_sign": {"agree": 4, "disagree": 0}, "on_each_pair's_order": {"agree": 6, "disagree": 0}, "mean_difference": -0.325, "mean_absolute_difference_as_percent_of_the_mean_size": 0.2, "mean_absolute_difference_in_changes_between_members_as_percent_of_their_mean_size": 1.1}, "PBEsol against r²SCAN+rVV10": {"on_each_member's_sign": {"agree": 4, "disagree": 0}, "on_each_pair's_order": {"agree": 6, "disagree": 0}, "mean_difference": -0.675, "mean_absolute_difference_as_percent_of_the_mean_size": 0.5, "mean_absolute_difference_in_changes_between_members_as_percent_of_their_mean_size": 11.6}, "LDA against r²SCAN+rVV10": {"on_each_member's_sign": {"agree": 4, "disagree": 0}, "on_each_pair's_order": {"agree": 6, "disagree": 0}, "mean_difference": 1.57, "mean_absolute_difference_as_percent_of_the_mean_size": 1.2, "mean_absolute_difference_in_changes_between_members_as_percent_of_their_mean_size": 13.1}}}]}